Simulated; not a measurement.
{"formula": "CsPrP4O12", "space_group": "P2_1", "property": "electric field gradients and quadrupole couplings", "method": {"name": "r²SCAN", "program": "our DFT code", "known_error": "In our tests on 74 crystals, 83 quadrupole couplings of various elements lay typically 10% from the measured ones, and within 25% four times in five, though small ones can be far off."}, "notes": ["The gradients are for atoms at rest. Vzz is the tensor's principal value of largest size. A coupling is the size of eQVzz/h, for the isotope's tabulated quadrupole moment Q (Stone, IAEA, INDC(NDS)-0833, 2021). A site's number counts its element's sites in the structure's order.", "Any hyperfine field from the 4f moments of Pr is left out.", "The remaining notes are on the crystal's structure and ground state.", "A real form can lie above another if it is made at high pressure or temperature. DFT can also misrank two forms, as r²SCAN puts rutile above anatase, and hcp Co above bcc.", "Pr is calculated as trivalent, with its 4f electrons held in the core, so their moment and levels are left out. Its PAW file is pslibrary's, regenerated with an added f projector that was set by agreement with VASP.", "Pr's filled 4f level can really lie above the anions' bands, and narrow the gap greatly.", "The gap in r²SCAN is usually too narrow, unless a real 4f level lies inside it."], "caution": "Some of these results are doubtful; see the notes after them.", "values": {"sites": {"Cs": {"Vzz_1e21_V_per_m2": -5.3, "asymmetry": 0.83, "isotope": "133Cs", "quadrupole_coupling_size_MHz": 0.44, "highest_NQR_line_MHz": 0.087}, "Pr": {"Vzz_1e21_V_per_m2": null}, "P1": {"Vzz_1e21_V_per_m2": -7.87, "asymmetry": 0.59}, "P2": {"Vzz_1e21_V_per_m2": -7.61, "asymmetry": 0.41}, "P3": {"Vzz_1e21_V_per_m2": -7.99, "asymmetry": 0.51}, "P4": {"Vzz_1e21_V_per_m2": -8.02, "asymmetry": 0.39}, "O1": {"Vzz_1e21_V_per_m2": 8.2, "asymmetry": 0.08, "Vzz_axis": "towards a neighbouring P", "isotope": "17O", "quadrupole_coupling_size_MHz": 5.08, "highest_NQR_line_MHz": 1.52}, "O2": {"Vzz_1e21_V_per_m2": 8.24, "asymmetry": 0.24, "Vzz_axis": "towards a neighbouring P", "isotope": "17O", "quadrupole_coupling_size_MHz": 5.1, "highest_NQR_line_MHz": 1.51}, "O3": {"Vzz_1e21_V_per_m2": 8.59, "asymmetry": 0.19, "Vzz_axis": "towards a neighbouring P", "isotope": "17O", "quadrupole_coupling_size_MHz": 5.32, "highest_NQR_line_MHz": 1.58}, "O4": {"Vzz_1e21_V_per_m2": 13.2, "asymmetry": 0.43, "Vzz_axis": "at 24° to its shortest bond (to P)", "isotope": "17O", "quadrupole_coupling_size_MHz": 8.19, "highest_NQR_line_MHz": 2.38}, "O5": {"Vzz_1e21_V_per_m2": 13.0, "asymmetry": 0.4, "Vzz_axis": "at 24° to its shortest bond (to P)", "isotope": "17O", "quadrupole_coupling_size_MHz": 8.08, "highest_NQR_line_MHz": 2.35}, "O6": {"Vzz_1e21_V_per_m2": 14.4, "asymmetry": 0.34, "Vzz_axis": "at 17° to its shortest bond (to P)", "isotope": "17O", "quadrupole_coupling_size_MHz": 8.9, "highest_NQR_line_MHz": 2.61}, "O7": {"Vzz_1e21_V_per_m2": 7.92, "asymmetry": 0.24, "Vzz_axis": "towards a neighbouring P", "isotope": "17O", "quadrupole_coupling_size_MHz": 4.9, "highest_NQR_line_MHz": 1.45}, "O8": {"Vzz_1e21_V_per_m2": 8.33, "asymmetry": 0.19, "Vzz_axis": "towards a neighbouring P", "isotope": "17O", "quadrupole_coupling_size_MHz": 5.15, "highest_NQR_line_MHz": 1.54}, "O9": {"Vzz_1e21_V_per_m2": 8.67, "asymmetry": 0.06, "Vzz_axis": "towards a neighbouring P", "isotope": "17O", "quadrupole_coupling_size_MHz": 5.36, "highest_NQR_line_MHz": 1.61}, "O10": {"Vzz_1e21_V_per_m2": 8.73, "asymmetry": 0.11, "Vzz_axis": "towards a neighbouring P", "isotope": "17O", "quadrupole_coupling_size_MHz": 5.4, "highest_NQR_line_MHz": 1.62}, "O11": {"Vzz_1e21_V_per_m2": 8.26, "asymmetry": 0.17, "Vzz_axis": "towards a neighbouring P", "isotope": "17O", "quadrupole_coupling_size_MHz": 5.11, "highest_NQR_line_MHz": 1.52}, "O12": {"Vzz_1e21_V_per_m2": 13.1, "asymmetry": 0.42, "Vzz_axis": "at 24° to its shortest bond (to P)", "isotope": "17O", "quadrupole_coupling_size_MHz": 8.08, "highest_NQR_line_MHz": 2.35}}}, "structure": {"cell": {"a": 7.201, "b": 9.274, "c": 8.862, "beta": 99.48}, "sites": [["Cs", "2a", 0.1706, 0.0057, 0.1759], ["Pr", "2a", 0.2986, 0.8412, 0.6974], ["P", "2a", 0.1459, 0.4676, 0.5436], ["P", "2a", 0.1939, 0.4141, 0.2277], ["P", "2a", 0.4163, 0.6147, 0.0708], ["P", "2a", 0.4398, 0.2331, 0.6265], ["O", "2a", 0.0069, 0.87, 0.8159], ["O", "2a", 0.0391, 0.8936, 0.4906], ["O", "2a", 0.1584, 0.6037, 0.6323], ["O", "2a", 0.2259, 0.4984, 0.3882], ["O", "2a", 0.2269, 0.5414, 0.113], ["O", "2a", 0.2912, 0.3583, 0.6395], ["O", "2a", 0.3451, 0.3038, 0.2331], ["O", "2a", 0.3468, 0.0909, 0.5941], ["O", "2a", 0.358, 0.6864, 0.9221], ["O", "2a", 0.4227, 0.7865, 0.4682], ["O", "2a", 0.4253, 0.0094, 0.9096], ["O", "2a", 0.4549, 0.7389, 0.1979]], "relaxed_in": "r²SCAN", "starting_structure": "a measured one from the Crystallography Open Database"}, "ground_state": {"method": "r²SCAN", "program": "our DFT code", "energy_above_hull_meV_per_atom": 6, "magnetic_order_without_4f_moments": "none"}, "notes_on_the_results": {"notes": ["In 10²¹ V/m², Vzz comes out as −8.88 (asymmetry 0.86) at Pr. That isn't given as a value, since the 4f electrons are frozen as a round shell, which leaves out their own gradient.", "By Löwdin's projections, O12's p orbital along the axis of Vzz holds 1.48 electrons, and the two across it 1.80 each on average; O4's p orbital along the axis of Vzz holds 1.48 electrons, and the two across it 1.80 each on average; O6's p orbital along the axis of Vzz holds 1.48 electrons, and the two across it 1.82 each on average. These counts move charge from anions to cations, so they compare only between sites with like neighbours, and to about 0.03 electron. In our tests such counts followed large changes of a gradient, but not always those of about 10%.", "Where the asymmetry is near 1, Vzz's sign and axis say little.", "The remaining notes are on the crystal's structure and ground state.", "The crystal lies 6 meV per atom above another structure of this formula, a measured one (COD 2213298) in space group P2_1/c."]}, "run_times": {"this_property": ["Our DFT code, r²SCAN single point with electric field gradients (36 atoms, 60 k-points): 28 s on 16 vCPUs (AMD EPYC).", "Our DFT code, r²SCAN single point (36 atoms, 60 k-points): 39 s on 16 vCPUs (AMD EPYC).", "Together these used 18 vCPU-minutes."]}}